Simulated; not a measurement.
{"formula": "Ba2InBiO", "space_group": "P2_1/m", "property": "Bader charges", "method": {"name": "r²SCAN+rVV10, with Bader's analysis of the density", "program": "our DFT code", "known_error": "In our tests on over 100 crystals, our DFT code's and VASP's mean charges of an element differed by 0.01 e in the median, and by about 0.3 e at most, in perchlorates, where our DFT code's match a calculation with all the electrons."}, "notes": ["Sites are numbered by element in the order of the structure's list, and are given only where an element's atoms differ by 0.05 e or more.", "A Bader charge is not an oxidation state: in a salt it's usually smaller, and in an alloy it also counts how the atoms share the space.", "Our own script averages the atoms' charges, and gives any maximum of the density on a bond between two like atoms of a non-metal or metalloid to those atoms.", "The values leave out spin–orbit coupling.", "The remaining notes are on the crystal's structure and ground state.", "Without spin–orbit coupling, the gap in r²SCAN+rVV10 of a compound of Pb, Bi or Po can be far wider than the real one, as it is in PbTe and Bi₂Te₃."], "values": {"mean_charges_e": {"Ba": 1.35, "In": 0.05, "Bi": -1.36, "O": -1.39}, "charges_of_unlike_sites_e": {"Ba1": 1.29, "Ba2": 1.4}, "mean_basin_volumes_Å3": {"Ba": 30.3, "In": 34.1, "Bi": 51.2, "O": 18.2}}, "structure": {"cell": {"a": 7.121, "b": 4.628, "c": 10.304, "beta": 104.8}, "sites": [["Ba", "2e", 0.1783, 0.25, 0.3962], ["Ba", "2e", 0.7046, 0.25, 0.9092], ["In", "2e", 0.6467, 0.25, 0.3309], ["Bi", "2e", 0.1771, 0.25, 0.7964], ["O", "2e", 0.3469, 0.25, 0.2157]], "relaxed_in": "r²SCAN+rVV10", "starting_structure": "a calculated one from the Alexandria database"}, "ground_state": {"method": "r²SCAN+rVV10", "program": "our DFT code", "energy_above_hull_meV_per_atom": 51, "magnetic_order": "none"}, "run_times": {"this_property": ["Our DFT code, r²SCAN+rVV10 single point with Bader charges (10 atoms, 120 k-points): 12 s on 16 vCPUs (AMD EPYC)."]}}